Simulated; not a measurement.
{"formula": "Li3TbBi2S6", "space_group": "C2/m", "property": "relaxed structure and formation energy", "method": {"name": "r²SCAN", "program": "Our DFT code, and our DFT code for spin–orbit coupling", "known_error": "On compounds of trivalent lanthanides with 4f in the core in our tests, it missed measured volumes by 1.5% and five formation enthalpies by 0.1 eV per atom on average. Its competing phases and elements may have used any of our builds. Put on one zero, their energies agreed within 0.13 meV per atom in nine of ten, but about one magnetic run in fifty ended in another state."}, "notes": ["A learned potential took the relaxation's first steps, and DFT finished it. No distortion of lower symmetry was looked for, except any that an order of spins or orbitals brings, so the crystal may be unstable against one.", "The values with spin–orbit coupling rest on a further run, with no atom moved. All the others leave it out. In our tests on four compounds of Pb, formation energies lay 0.12 eV per atom below measured enthalpies on average without the coupling, and 0.03 below with it.", "The hull is built from a list of measured and predicted phases of these elements, in the same method. Most of those were relaxed by a learned potential and then loosely by DFT, which in a few left the potential's cell as it was.", "A label such as Li1 counts that element's sites, in the structure's order.", "Our list of phases has no other structure of this formula, so none was compared.", "Tb is calculated as trivalent, with its 4f electrons held in the core, so their moment and levels are left out. Its PAW file is pslibrary's, regenerated with an added f projector that was set by agreement with VASP.", "Without spin–orbit coupling, the gap in r²SCAN of a compound of Pb, Bi or Po can be far wider than the real one, as it is in PbTe and Bi₂Te₃.", "With spin–orbit coupling a gap in r²SCAN is usually too narrow, so it needn't be nearer the real one than the gap without."], "values": {"formation_energy_eV_per_atom": -1.269, "energy_above_hull_meV_per_atom": 1, "band_gap_eV": 2.34, "gap_is_direct": false, "least_direct_gap_eV": 2.6, "density_g_per_cm3": 5.14, "volume_Å3_per_atom": 21.25, "magnetic_order_without_4f_moments": "none", "formation_energy_with_spin_orbit_eV_per_atom": -1.208, "band_gap_with_spin_orbit_eV": 1.69, "least_direct_gap_with_spin_orbit_eV": 2.04, "dimensions_of_bonding": 3, "is_polar": false, "nearest_neighbours_Å": {"Li–S": 2.7, "Tb–S": 2.76, "Bi–S": 2.8}, "neighbours": {"Li1": "6 S (4 at 2.73 and 2 at 2.78 Å) [LiS₆ octahedron]", "Li2": "6 S (2 at 2.70, 2 at 2.73 and 2 at 2.82 Å) [LiS₆ octahedron, angles 84 to 95°]", "Tb": "6 S at 2.76 Å [TbS₆ octahedron]", "Bi": "6 S (2 at 2.80, 2 at 2.81 and 2 at 2.83 Å) [BiS₆ octahedron]", "S1": "1 Tb at 2.76 Å, 3 Li (1 at 2.78 and 2 at 2.82 Å) and 2 Bi at 2.80 Å", "S2": "3 Li (1 at 2.70 and 2 at 2.73 Å), 1 Tb at 2.76 Å and 2 Bi at 2.81 and 2.83 Å"}, "shortest_distances_of_other_pairs_Å": {"Li–Bi": 3.82, "Li–Li": 3.85, "Li–Tb": 3.88, "Bi–Bi": 3.94, "Tb–Bi": 3.95}, "lowest_mixture_of_other_formulas": [{"formula": "LiBiS2", "space_group": "R-3m", "share_of_atoms": 0.667, "formation_energy_eV_per_atom": -0.849, "structure_is_from": "the Materials Project"}, {"formula": "LiTbS2", "space_group": "R-3m", "share_of_atoms": 0.333, "formation_energy_eV_per_atom": -2.114, "structure_is_from": "the Materials Project"}], "energy_above_that_mixture_meV_per_atom": 1}, "structure": {"cell": {"a": 6.857, "b": 11.887, "c": 6.66, "beta": 110.02}, "sites": [["Li", "2a", 0, 0, 0], ["Li", "4g", 0, 0.3238, 0], ["Tb", "2d", 0, 0.5, 0.5], ["Bi", "4h", 0, 0.1656, 0.5], ["S", "4i", 0.2572, 0, 0.7562], ["S", "8j", 0.2495, 0.3365, 0.7576]], "relaxed_in": "r²SCAN", "before_relaxation": {"source": "a calculated one from the Alexandria database", "space_group": "C2/m", "cell": {"a": 6.875, "b": 11.927, "c": 6.679, "beta": 110.04}, "sites": [["Li", "2a", 0, 0, 0], ["Li", "4g", 0, 0.3234, 0], ["Tb", "2d", 0, 0.5, 0.5], ["Bi", "4h", 0, 0.1656, 0.5], ["S", "4i", 0.2579, 0, 0.7573], ["S", "8j", 0.2495, 0.3367, 0.7587]]}}, "notes_on_the_results": {"notes": ["Through its 6 S, each Li shares edges with 6 Li, 2 Tb and 4 Bi, and corners with 2 Tb and 4 Bi. Through its 6 S, Tb shares edges with 6 Li and 6 Bi, and corners with 6 Li. Through its 6 S, Bi shares edges with 6 Li, 3 Tb and 3 Bi, and corners with 6 Li.", "The formation energy is relative to bcc Li, hcp Tb (with weak ferromagnetic 5d moments in r²SCAN; another order or stacking of that metal may lie slightly lower), rhombohedral Bi and orthorhombic S₈.", "Formation energies here have false steps from one lanthanide to the next. The energy above the hull mostly cancels these steps. These calculations overstate the lanthanides' contraction. In our r²SCAN tests against measured cells, insulators' volumes were typically 2% too large with Pr or Nd and 1 to 2% too small with Dy to Tm, against 0.5% too large with Y, La or Lu.", "No moments survive from a start with parallel spins.", "The band gap is indirect, from the zone-boundary point k = (0, 1, 0) to a point near k = (0, 0, 0.1). The least direct gap lies at the zone-boundary point k = (0, 1, 0). Here k is in the reciprocal axes of the conventional cell.", "The earlier builds can't add it with PAW files that hold 4f electrons in the core. The two runs' gaps are 1.69 eV with the coupling and 2.34 eV without it, and the gap that is given adds that change to the ground state's own."]}, "run_times": {"relaxation_and_ground_state": ["The learned potential PET-OMat, first guess at the structure, which DFT may not use (12 atoms): 12 s on 4 vCPUs (AMD EPYC).", "Our DFT code, r²SCAN single point, 2 runs (12 atoms): 22 s (36 k-points, spin-polarised) and 25 s (180 k-points) on 4 vCPUs (Intel Xeon).", "Our DFT code, r²SCAN relaxation (12 atoms, 36 k-points, 5 steps): 21 s on 4 vCPUs (Intel Xeon).", "Our DFT code, r²SCAN single point with band energies (12 atoms, 36 k-points, bands at 97 k-points): 5 s on 16 vCPUs (AMD EPYC).", "Our DFT code, r²SCAN single point with band energies (12 atoms, 36 k-points, bands at 31 k-points): 22 s on 4 vCPUs (Intel Xeon).", "Our DFT code, r²SCAN single point with band energies (12 atoms, 3×3×3 k-mesh, bands at 10 k-points): 12 s on 4 vCPUs (Intel Xeon).", "Our DFT code, r²SCAN+SOC single point with band energies (12 atoms, 3×3×3 k-mesh, bands at 10 k-points, with a search for the band edges over many further k-points): 91 s on 4 vCPUs (Intel Xeon).", "Together these used 15 vCPU-minutes."]}}